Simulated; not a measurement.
{"formula": "MgF2", "space_group": "P4_2/mnm", "property": "doping limits", "method": {"name": "r²SCAN supercells of the charged native defects, at one k-point, corrected for their size, and set against HSE06's band edges", "program": "VASP 6.6.1, with our DFT code for the band edges and the permittivity, and pydefect 0.10.1 for the correction", "known_error": "Where two crystals' limits differed by 0.75 eV or more, the one with the lower value had reached the higher measured carrier density in 26 of 26 p-type pairs, mostly against three oxides, and 36 of 47 n-type ones, and in wide gaps the limits can be too hopeful by 0.7 eV or more."}, "notes": ["The limits are from vacancies of Mg and F; interstitial Mg and F; the antisites F on Mg and Mg on F. Net charges are in brackets, with any spin. With its electrons paired, each is taken at its usual charges, or, if it has none, at growing charges of both signs, up to one that is too great for it, and beyond 4 only as far as its ions' full charges lead. Unpaired electrons are tried where one of those states has a level for them. A listed state needn't be the defect's stable one anywhere in the gap, and at a high charge may include carriers that the host traps beside it. The supercell has 78 atoms, and its images lie 9.7 Å apart. There, at one mean-value k-point, away from Γ, VASP relaxed 38 defect structures with PBEsol, and then, with r²SCAN, each defect's best at each charge that it held. A relaxation stops, often at its first step in the second functional, once it is predicted to gain under 4 meV more in the first or 8 meV in the second, and that gain is counted. One that runs out of steps may have up to 50 meV left. The size correction (after Kumagai and Oba) uses a static permittivity of 4.6 to 5.4 by axis.", "A limit is the Fermi level at which the first of these native defects costs nothing, and says nothing of whether a dopant dissolves or is shallow. The growth may be as rich in F as the element is at 0 K, and isn't limited by the hot gas.", "The remaining notes are on the crystal's structure and ground state.", "The gap of a halide in r²SCAN is typically 25 to 35% too narrow, by our tests."], "caution": "Some of these results are doubtful; see the notes after them.", "structure": {"cell": {"a": 4.622, "c": 3.046}, "sites": [["Mg", "2a", 0, 0, 0], ["F", "4f", 0.303, 0.303, 0]], "relaxed_in": "r²SCAN", "starting_structure": "a calculated one from the Materials Project"}, "values": {"host_band_gap_eV": 9.47, "p_type_limit_above_valence_band_eV": -0.33, "n_type_limit_below_conduction_band_eV": null, "growth_for_these_limits": "the best for each doping", "are_only_lower_bounds": true}, "ground_state": {"method": "r²SCAN", "program": "our DFT code", "energy_above_hull_meV_per_atom": 0, "magnetic_order": "none"}, "notes_on_the_results": {"notes": ["Aligned by the mean electrostatic potential, HSE06's valence-band top lies 1.12 eV below r²SCAN's, and its conduction-band bottom 0.31 eV above r²SCAN's, whose gap is 8.04 eV with the supercell's settings. The chemical potentials are bounded by the crystal's competing phases, calculated in our DFT code with r²SCAN at 0 K. Any lower form of its own formula is ignored.", "p-type limit: −0.33 eV, counted from the valence-band top into the gap, and so inside the band. Only with the Fermi level there would the F vacancy (+) cost nothing. In a gap this wide, the error in that edge leaves it open whether p-type doping is hindered. This is in the growth that favours p-type doping most, with chemical potentials, counted from the elements at 0 K, of −11.51 eV for Mg and 0.00 eV for F, in equilibrium with F₂.", "In that growth, with the Fermi level at the valence-band top, the formation energies, in the order in which the donors would pin it, are 0.33 eV for the F vacancy (+), 0.85 eV for interstitial Mg (2+), 0.71 eV for interstitial F (+), 3.39 eV for Mg on F (3+), 2.19 eV for F on Mg (+, spin 1), 7.76 eV for Mg on F (2+, spin 1/2), 9.52 eV for interstitial Mg (+, spin 1/2) and 13.66 eV for Mg on F (+). Around the F vacancy (+), its 3 nearest Mg (at first 1.99 Å away) move about 0.25 Å outwards.", "n-type limit: not settled, since the whole cell rearranged around one form of F on Mg (3−), which might pin first. The structures that did settle put it at −0.08 eV or more, counted from the conduction-band bottom into the gap. Only with the Fermi level at that value would the Mg vacancy (2−) cost nothing. This is with chemical potentials, counted from the elements at 0 K, of 0.00 eV for Mg and −5.75 eV for F, in equilibrium with elemental Mg.", "In that growth, with the Fermi level at the conduction-band bottom, the formation energies, in the order in which the acceptors would pin it, are 0.17 eV for the Mg vacancy (2−), 0.36 eV for the F vacancy (−), 1.94 eV for F on Mg (3−), 0.95 eV for interstitial F (−), 7.75 eV for Mg on F (3−), 6.55 eV for Mg on F (2−, spin 1/2), 6.92 eV for F on Mg (2−, spin 1/2), 5.42 eV for Mg on F (−), 6.76 eV for the Mg vacancy (−, spin 1/2) and 12.65 eV for F on Mg (−). Where a defect costs more at a greater charge, by these energies it never takes that charge with the Fermi level in the gap. For a lower form of Mg on F (3−) there is only a rough estimate from PBEsol, by which it would pin the Fermi level later. Around the Mg vacancy (2−), its 6 nearest F (at first 1.99 Å away) move about 0.2 Å outwards.", "HSE06 often falls short in a gap this wide. DD-RSH-CAM, a hybrid whose exact exchange follows the crystal's screening in r²SCAN, puts the band edges 14.2 eV apart, by our DFT code and without spin–orbit coupling. With its edges in place of HSE06's, the same defects would give a p-type limit of 3.24 eV. That can't be trusted across so large a difference, but the limits from HSE06 are probably too hopeful.", "F on Mg (3+) and F on Mg (2+) are left out, since each doesn't hold that charge here, and takes electrons from the valence band or from distant atoms. Whether a defect holds a charge was tested only in PBEsol or r²SCAN, so a state that is left out might be held with the Fermi level between r²SCAN's band edge and HSE06's. The p-type limit lies beyond r²SCAN's own band edge, so such a state could pin the Fermi level sooner. A hole or an electron in a wide orbital that is made of a band's own states is taken to move with that band's edge from r²SCAN to HSE06. The formation energies above include that change, which is 0.31 eV for interstitial Mg (+, spin 1/2).", "A self-trapped hole in the perfect crystal, which isn't counted here, costs nothing with the Fermi level 1.42 eV above the valence-band top, so by this method it pins the Fermi level there first.", "The remaining notes are on the crystal's structure and ground state.", "The crystal's relaxation began in space group Pnnm with 6 atoms in the primitive cell, and ended within 0.03 Å of the higher symmetry of space group P4_2/mnm."]}, "run_times": {"this_property": ["Our DFT code, r²SCAN single point (6 atoms, 128 k-points): 4 s on 4 vCPUs (AMD EPYC).", "Our DFT code, HSE06 single point with band energies (6 atoms, 108 k-points, bands at 2 k-points): 10 s on 16 vCPUs (AMD EPYC).", "Our DFT code, r²SCAN single point with band energies (6 atoms, 490 k-points, bands at 4 k-points): 8 s on 4 vCPUs (AMD EPYC).", "Our DFT code, r²SCAN DFPT Γ-point phonons, permittivity and Born charges with their ground state (6 atoms, 128 k-points, further k-points of its own for the field's response): 13 s on 4 vCPUs (AMD EPYC).", "pydefect, finite-size charge corrections, 57 runs: 1 to 3 s each on 4 vCPUs (AMD EPYC), summing to 2.1 min.", "Our DFT code, r²SCAN DFPT permittivity and Born charges with their ground state (6 atoms, 128 k-points, further k-points of its own for the field's response): 8 s on 4 vCPUs (AMD EPYC).", "Our DFT code, RPA@r²SCAN dielectric matrix at one q-point with its ground state (6 atoms, 8 k-points, 584 empty bands, 150 eV screening cutoff): 6 s on 4 vCPUs (AMD EPYC).", "Our DFT code, DD-RSH-CAM single point (6 atoms, 108 k-points): 8 s on 16 vCPUs (AMD EPYC).", "Our DFT code, DD-RSH-CAM's screened stand-in single point with band energies (6 atoms, 108 k-points, bands at 2 k-points): 13 s on 16 vCPUs (AMD EPYC).", "Its runs, timed or not, include those on the perfect crystal, and any on an element, but not those behind its hull of competing phases."]}}